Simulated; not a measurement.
{"material": "amorphous Si₅₂Al₃₅B₁₃ oxide", "nominal_atomic_percent": {"Al": 12.68, "B": 4.71, "O": 63.77, "Si": 18.84}, "how_its_cells_were_made": "The learned potential PET-MAD-S 1.6 cooled 6 melts of about 101 atoms (starting temperature 4300 to 4500 K) at 120 K/ps, with its pressure corrected to DFT's, to 45% of their starting temperature, and then to 300 K in a few ps. VASP, in r²SCAN+rVV10 without spin, then relaxed each glass's atoms and volume at 0 K. Springs kept the hot anions from pairing. So fast a quench leaves more disorder than a real glass has, and the composition may really crystallise or unmix.", "cell": "Number 4 of 6. One cell's values scatter about the glass's.", "atoms_in_the_cell": {"Al": 13, "B": 5, "O": 65, "Si": 19}, "structure": {"method": "A learned potential's quench, last relaxed in r²SCAN+rVV10 by our DFT code.", "cubic_cell_side_angstrom": 11.225, "positions_angstrom": {"Al": [[4.16, 3.54, 2.0], [4.21, 1.08, 8.95], [3.82, 7.94, 5.27], [7.2, 8.55, 9.43], [1.8, 8.36, 6.91], [1.46, 3.27, 2.51], [9.68, 4.82, 8.88], [7.42, 2.97, 8.04], [3.42, 8.42, 9.68], [7.66, 3.84, 5.54], [8.26, 6.83, 6.76], [3.06, 5.72, 0.01], [10.07, 9.98, 10.46]], "B": [[6.31, 10.77, 7.79], [2.23, 3.19, 11.16], [3.0, 8.37, 1.26], [7.35, 5.16, 10.13], [9.66, 9.03, 2.01]], "O": [[0.39, 10.24, 9.72], [7.26, 1.65, 9.04], [3.12, 6.97, 6.8], [8.32, 9.07, 2.3], [2.63, 4.68, 2.66], [9.94, 5.86, 3.64], [10.56, 4.19, 5.58], [5.32, 4.83, 2.24], [5.28, 2.24, 1.72], [11.14, 3.51, 3.15], [7.64, 5.33, 6.31], [1.15, 6.71, 3.45], [6.75, 7.0, 1.71], [1.92, 0.88, 4.98], [9.1, 0.14, 10.22], [4.29, 1.97, 5.3], [7.17, 4.76, 0.18], [6.25, 3.1, 6.63], [4.97, 5.56, 8.27], [6.8, 0.57, 0.21], [5.19, 8.2, 9.41], [3.21, 9.13, 2.36], [8.14, 8.08, 5.53], [2.91, 6.95, 1.47], [2.95, 8.86, 0.03], [5.17, 0.23, 7.81], [1.07, 10.96, 7.24], [2.03, 2.9, 9.82], [10.6, 3.59, 8.12], [6.92, 10.38, 9.04], [3.34, 6.66, 9.71], [2.43, 9.14, 8.44], [10.78, 1.58, 6.12], [4.96, 6.01, 11.2], [10.45, 8.45, 3.01], [10.01, 5.14, 10.51], [6.91, 10.35, 6.65], [3.74, 6.75, 4.03], [9.28, 8.71, 9.31], [2.35, 4.77, 8.0], [7.92, 4.33, 9.12], [9.55, 6.43, 8.02], [7.18, 8.84, 11.15], [8.52, 3.67, 4.06], [1.44, 2.69, 0.88], [0.12, 7.25, 9.91], [10.81, 6.6, 1.28], [4.13, 11.19, 3.63], [4.35, 11.15, 0.99], [2.94, 2.34, 3.08], [3.97, 2.65, 7.95], [4.06, 4.5, 6.11], [8.61, 2.83, 6.73], [2.7, 0.34, 9.21], [1.38, 5.34, 11.11], [5.43, 8.41, 5.66], [2.48, 9.0, 5.49], [4.77, 1.76, 10.39], [1.65, 2.34, 7.17], [7.16, 7.96, 7.71], [6.87, 6.39, 9.71], [3.4, 3.93, 0.31], [5.78, 9.41, 2.27], [10.2, 9.45, 0.86], [0.15, 8.14, 7.42]], "Si": [[3.62, 5.53, 7.32], [6.12, 5.64, 1.15], [10.44, 7.73, 8.65], [2.35, 3.19, 8.31], [4.41, 10.25, 2.32], [1.57, 10.56, 8.75], [3.32, 1.23, 4.22], [2.63, 6.27, 3.02], [1.07, 1.06, 6.34], [7.57, 0.43, 10.03], [10.02, 4.28, 4.02], [5.14, 6.54, 9.59], [10.88, 6.92, 2.86], [4.63, 3.03, 6.44], [5.32, 1.17, 0.55], [11.2, 6.07, 11.04], [6.86, 8.77, 6.23], [7.0, 8.62, 1.5], [10.25, 3.02, 6.65]]}}, "density": {"method": "The volume that VASP's r²SCAN+rVV10 gave after the learned potential's quench.", "known_error": "It was 4% from the measured density (root mean square) in 45 oxide glasses and dense films.", "g_per_cm3": 2.32}, "thermal_conductivity": {"method": "Calculated by the harmonic theory of Allen and Feldman, in r²SCAN+rVV10 without spin, by our plane-wave PAW DFT code. That relaxed the cell's atoms again at its volume, to 0.003 eV/Å, and found its force constants by perturbation theory, at 500 eV and Γ. They were interpolated to 4×4×4 wavevectors, with the long-ranged forces of the Born charges. A mode's diffusivity sums its couplings to the others by the heat flux, and we gave that sum's delta function a Gaussian's standard deviation of 1.5 meV, which is four spacings of the lower half of the modes. The modes have Bose–Einstein statistics, and the structure is frozen at every temperature. Anharmonicity, the long free paths of sound waves, any electrons' heat and a film's interfaces are left out.", "known_error": "It usually reads low, and it failed its check on films. For about 55 bulk oxide glasses at room temperature, it gave a median 0.8 of the measured value, and 0.65 to 1.1 for eight in ten. About a quarter of those were measured as diffusivities, which we multiplied by our own heat capacities. For 19 oxide and nitride films the median was 0.8 too, but that range was 0.5 to 1.6, and it predicted the changes between one laboratory's films no better than assuming none. In–Zn and In–Ga–Zn oxides read 0.45 to 0.75, and no oxide of Hf or Zr could be checked. Other temperatures are nearly unchecked, and the cold values can be much lower still, as Si₃N₄'s was at 100 K.", "at_300_k_w_per_m_k": 0.8, "along_x_y_and_z_at_300_k_w_per_m_k": [0.836, 0.781, 0.784], "by_temperature_w_per_m_k": {"100 K": 0.377, "150 K": 0.539, "200 K": 0.654, "250 K": 0.737, "300 K": 0.8, "400 K": 0.887, "500 K": 0.94, "600 K": 0.975}}, "dielectric_response": {"method": "Perturbation theory in r²SCAN+rVV10 by our DFT code, on a shifted 2×2×2 mesh, with the ions' part from the harmonic modes at Γ. One soft mode can dominate that part in a cell.", "known_error": "These weren't themselves checked against measurements. In 356 oxide cells both constants were a median 2% above those of a method in VASP, whose static constant erred by about 25% against measured oxides. That one was 1.6 to 1.8 times too high for five of nine films with much La or Zr, and only 0.4 to 0.6 of the four highest measured constants, those of Nb₂O₅, SrTa₂O₆, LaLuO₃ and a bismuth borate.", "electronic_dielectric_constant": 2.25, "static_dielectric_constant": 4.66, "mean_born_charges_e": {"Al": 2.65, "B": 2.15, "O": -1.62, "Si": 3.14}}, "run_times": ["r²SCAN+rVV10 relaxation, perturbation theory with a field and Allen–Feldman sums in our DFT code (102 atoms): 442 s on 16 vCPUs (AMD EPYC)."]}